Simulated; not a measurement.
{"formula": "RbSn", "space_group": "I4_1/acd", "property": "refractive index and optical absorption", "method": {"name": "r²SCAN by independent particles, moved to HSE06's gap, without excitons, local fields, phonons or spin–orbit coupling", "program": "dft", "known_error": "In our tests on 54 crystals with direct gaps over 1.2 eV, it missed the refractive index measured below the gap by 3% on average, while Abbe numbers were about a quarter too high, and absorption near the edge was often only half the measured."}, "notes": ["The onsets share the error of HSE06's gap. In our tests on 150 semiconductors to which it gave 1 to 4 eV, HSE06 missed the measured gap by 0.3 eV on average, and was up to about 1 eV too narrow in ionic ones.", "The remaining notes are on the crystal's structure and ground state.", "The gap in r²SCAN is typically 20 to 30% too narrow, by our tests."], "structure": {"origin_choice": 2, "cell": {"a": 11.83, "c": 19.377}, "sites": [["Rb", "16e", 0.14, 0, 0.25], ["Rb", "16f", 0.1214, 0.3714, 0.125], ["Sn", "32g", 0.064, 0.1423, 0.4289]], "relaxed_in": "r²SCAN", "starting_structure": "a measured one from the Crystallography Open Database"}, "values": {"refractive_index_at_long_wavelengths": 3.09, "electronic_permittivity": 9.55, "refractive_index_at_589_nm": 4.26, "refractive_index_at_589_nm_by_polarisation": {"across c": 4.25, "along c": 4.3}, "birefringence_at_long_wavelengths": 0.01, "birefringence_at_589_nm": 0.045, "abbe_number": null, "onset_of_direct_absorption_at_1_per_μm_eV": 1.49, "onset_above_band_gap_eV": 0.25, "onset_of_direct_absorption_at_10_per_μm_eV": 1.76, "direct_absorption_at_589_nm_per_μm": 38, "efficiency_of_an_ideal_solar_cell_0.5_μm_thick_by_direct_absorption_percent": 27.3}, "ground_state": {"method": "r²SCAN", "program": "dft", "energy_above_hull_meV_per_atom": 0, "magnetic_order": "none"}, "notes_on_the_results": {"notes": ["Every transition is moved up by 0.18 eV, which makes the least direct gap 1.32 eV, as in HSE06. The band gap in HSE06 is 1.24 eV, and without phonons nothing is absorbed between the two.", "The transition across r²SCAN's least direct gap, at Γ, is allowed: its Kane energy 2|p|²/m is 1.17 eV, as a mean over polarisations (0.00 across c and 3.5 along c).", "Some polarisation reaches 1 per μm at 1.35 eV, and at 1.54 eV all of them do, a spread of 0.19 eV. By axis, it is first reached at 1.54 eV across c and 1.35 eV along c.", "Up to 8 eV, the mean ε₂, smoothed by 0.1 eV, has a peak of 18 at 2.5 eV.", "Light of 589 nm lies above the direct gap, so the index there is the real part of a complex one, which we haven't tested and which can change fast with the wavelength. The mean index doesn't rise from 656 nm to 486, where it is 4.50 and 3.47, so it has no Abbe number.", "Sunlight (AM1.5G) offers 37.9 mA/cm² above the band gap of 1.24 eV, of which a film 500 nm thick on a mirror, with no reflection at its front, absorbs 31.5 by direct transitions. With only the radiative loss of a perfect absorber with that gap, a film's efficiency would be 27.3%."]}, "run_times": {"this_property": ["HSE06 single point with band energies (32 atoms, 4 k-points, bands at 3 k-points): 35 s on 32 vCPUs (AMD EPYC).", "r²SCAN single point with independent-particle optics (32 atoms, 16 k-points, 407 bands, k·p interpolation between the k-points): 3.8 min on 4 vCPUs (AMD EPYC).", "r²SCAN single point with independent-particle optics (32 atoms, 16 k-points, 1 k-point for the optics, 57 empty bands): 78 s on 4 vCPUs (AMD EPYC).", "Together these used 39 vCPU-minutes."]}}